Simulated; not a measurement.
{"formula": "C10H8ClNO", "space_group": "P-1", "property": "electric field gradients and quadrupole couplings", "method": {"name": "r²SCAN+rVV10", "program": "dft", "known_error": "In our tests on 74 crystals, 83 quadrupole couplings of various elements lay typically 10% from the measured ones, and within 25% four times in five, though small ones can be far off."}, "notes": ["The gradients are for atoms at rest. Vzz is the tensor's principal value of largest size. A coupling is the size of eQVzz/h, for the isotope's tabulated quadrupole moment Q (Stone, IAEA, INDC(NDS)-0833, 2021). A site's number counts its element's sites in the structure's order.", "Our tests had no ²H, and no ¹⁴N in a molecule. Where water or a CH₃, NH₃ or NH₄ group turns, a measured coupling is an average, and can be far smaller.", "The remaining notes are on the crystal's structure and ground state.", "In a crystal of molecules, the gap in r²SCAN+rVV10 was typically 35 to 45% narrower than by G₀W₀ in our tests."], "caution": "Some of these results are doubtful; see the notes after them.", "structure": {"cell": {"a": 6.99, "b": 7.09, "c": 9.05, "alpha": 93.13, "beta": 106.74, "gamma": 109.88}, "sites": [["C", "2i", 0.0232, 0.2955, 0.3319], ["C", "2i", 0.0398, 0.2233, 0.6253], ["C", "2i", 0.0624, 0.1892, 0.7806], ["C", "2i", 0.1597, 0.8012, 0.4856], ["C", "2i", 0.1723, 0.7624, 0.6343], ["C", "2i", 0.2251, 0.284, 0.5768], ["C", "2i", 0.2617, 0.218, 0.8838], ["C", "2i", 0.3806, 0.7854, 0.7569], ["C", "2i", 0.4274, 0.3111, 0.6842], ["C", "2i", 0.445, 0.2804, 0.8354], ["H", "2i", 0.0807, 0.8622, 0.1847], ["H", "2i", 0.2772, 0.1916, 1.0028], ["H", "2i", 0.305, 0.8543, 0.4536], ["H", "2i", 0.3686, 0.6383, 0.7943], ["H", "2i", 0.4026, 0.889, 0.8601], ["H", "2i", 0.3983, 0.6958, 0.082], ["H", "2i", 0.4022, 0.2372, 0.3375], ["H", "2i", 0.4332, 0.6389, 0.3544], ["O", "2i", 0.4386, 0.1315, 0.2916], ["N", "2i", 0.211, 0.3166, 0.4275], ["Cl", "2i", 0.0154, 0.3416, 0.1427]], "relaxed_in": "r²SCAN+rVV10", "starting_structure": "a measured one from the Crystallography Open Database"}, "values": {"sites": {"C1": {"Vzz_1e21_V_per_m2": -2.91, "asymmetry": 0.5}, "C2": {"Vzz_1e21_V_per_m2": 2.74, "asymmetry": 0.12}, "C3": {"Vzz_1e21_V_per_m2": 3.1, "asymmetry": 0.26}, "C4": {"Vzz_1e21_V_per_m2": 3.63, "asymmetry": 0.1}, "C5": {"Vzz_1e21_V_per_m2": 2.4, "asymmetry": 0.48}, "C6": {"Vzz_1e21_V_per_m2": -2.53, "asymmetry": 0.77}, "C7": {"Vzz_1e21_V_per_m2": 3.08, "asymmetry": 0.13}, "C8": {"Vzz_1e21_V_per_m2": 3.21, "asymmetry": 0.4}, "C9": {"Vzz_1e21_V_per_m2": 2.81, "asymmetry": 0.29}, "C10": {"Vzz_1e21_V_per_m2": 3.19, "asymmetry": 0.12}, "H1": {"Vzz_1e21_V_per_m2": 2.79, "asymmetry": 0.06, "isotope": "2H", "quadrupole_coupling_size_MHz": 0.193, "highest_NQR_line_MHz": 0.148}, "H2": {"Vzz_1e21_V_per_m2": 2.83, "asymmetry": 0.07, "isotope": "2H", "quadrupole_coupling_size_MHz": 0.195, "highest_NQR_line_MHz": 0.15}, "H3": {"Vzz_1e21_V_per_m2": 2.77, "asymmetry": 0.03, "isotope": "2H", "quadrupole_coupling_size_MHz": 0.192, "highest_NQR_line_MHz": 0.145}, "H4": {"Vzz_1e21_V_per_m2": 2.6, "asymmetry": 0.07, "isotope": "2H", "quadrupole_coupling_size_MHz": 0.18, "highest_NQR_line_MHz": 0.138}, "H5": {"Vzz_1e21_V_per_m2": 2.66, "asymmetry": 0.07, "isotope": "2H", "quadrupole_coupling_size_MHz": 0.184, "highest_NQR_line_MHz": 0.141}, "H6": {"Vzz_1e21_V_per_m2": 2.85, "asymmetry": 0.06, "isotope": "2H", "quadrupole_coupling_size_MHz": 0.197, "highest_NQR_line_MHz": 0.151}, "H7": {"Vzz_1e21_V_per_m2": 3.56, "asymmetry": 0.14, "isotope": "2H", "quadrupole_coupling_size_MHz": 0.246, "highest_NQR_line_MHz": 0.193}, "H8": {"Vzz_1e21_V_per_m2": 2.88, "asymmetry": 0.06, "isotope": "2H", "quadrupole_coupling_size_MHz": 0.199, "highest_NQR_line_MHz": 0.152}, "O": {"Vzz_1e21_V_per_m2": 16.7, "asymmetry": 0.98, "isotope": "17O", "quadrupole_coupling_size_MHz": 10.3, "highest_NQR_line_MHz": 2.74}, "N": {"Vzz_1e21_V_per_m2": -8.22, "asymmetry": 0.02, "isotope": "14N", "quadrupole_coupling_size_MHz": 4.06, "highest_NQR_line_MHz": 3.06}, "Cl": {"Vzz_1e21_V_per_m2": 33.3, "asymmetry": 0.18, "Vzz_axis": "towards a neighbouring C", "isotope": "35Cl", "quadrupole_coupling_size_MHz": 65.8, "highest_NQR_line_MHz": 33.1}}}, "ground_state": {"method": "r²SCAN+rVV10", "program": "dft", "energy_above_hull_meV_per_atom": 257, "magnetic_order": "none"}, "notes_on_the_results": {"notes": ["By Löwdin's projections, Cl's p orbital along the axis of Vzz holds 1.29 electrons, and the two across it 1.93 each on average. These counts move charge from anions to cations, so they compare only between sites with like neighbours, and to about 0.03 electron. In our tests such counts followed large changes of a gradient, but not always those of about 10%.", "Where the asymmetry is near 1, Vzz's sign and axis say little."]}, "run_times": {"this_property": ["r²SCAN+rVV10 single point with electric field gradients (42 atoms, 120 k-points): 18 s on 16 vCPUs (AMD EPYC).", "r²SCAN+rVV10 single point (42 atoms, 120 k-points): 26 s on 16 vCPUs (AMD EPYC).", "Together these used 12 vCPU-minutes."]}}